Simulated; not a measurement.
{"material": "AlN with Sb on 33.3% of the cation sites, stress-free", "wanted": "its permittivity, stiffness and piezoelectric constants", "series": ["AlN with 16 X on cation sites, in a cell of 48 formula units, stress-free: the element X changes", "AlN with n Sb on cation sites, in a cell of 48 formula units, stress-free: the number n changes"], "method": "Plane-wave PAW DFT in our DFT code, at 0 K, in a neutral periodic cell of 48 formula units, Al32Sb16N48, with a smooth cutoff centred at 570 eV (510 in HSE06). Structures were searched with the learned potential PET-MAD, and relaxed on the forces of r²SCAN+rVV10. The cations are in one fixed quasi-random arrangement. The cell's a and c are relaxed, and it keeps its hexagonal shape. Values in r²SCAN, PBEsol, LDA and HSE06 are each relaxed again in that functional, on its own lattice. Gaps are between the last filled and the first empty level on four k-points that include Γ, after a search for lower electronic states. Optical permittivities and Born charges are by perturbation theory, on k-points that our DFT code refines. The ions' harmonic response, the stiffness and the Berry phases are by finite differences on the k-point (¼, ¼, ¼), and in HSE06 on those four points.", "definitions": "Permittivities are relative and at fixed strain, stiffnesses are at fixed field, and piezoelectric constants are the proper ones. All are those of one domain, with no part from moving walls, hopping defects or a change of phase. Axis 3 is c, from a cation to the anion that it bonds along c, and the tensors are averaged about it. d33f = e33/C33 and e31f = e31 − e33·C13/C33 are a clamped film's, kt² = e33²/(e33² + ε₀·ε33·C33), and the sound speed is the longitudinal one at open circuit. The effective polar frequency is that at which one vibration with all the Born charges' strength would give the ions' part of the permittivity. The shifts are means along axis 3, for a field or a strain along it, and linearity is tested only there. Coordinations are Hoppe's effective ones.", "known_errors": ["Mean errors of r²SCAN+rVV10 against measurements at room temperature, with marks that were set beforehand: undoped wurtzites' stiffness, 5% on 15 values (mark 10%); undoped wurtzites' piezoelectric constants, 17% on 6 values (mark 20%); undoped wurtzites' static permittivity, 8% on 5 values (mark 15%); AlScN's stiffness, 5% on 14 values (mark 10%) and 8% on 6 changes with doping (mark 50%); AlScN's piezoelectric constants e, 10% on 11 values (mark 20%) and 22% on 2 changes with doping (mark 50%); AlScN's piezoelectric constants d, 13% on 7 values (mark 30%); d33 in wurtzite alloys other than AlScN, 57% on 4 values (mark 30%), which misses; their gain in d33, 37% on 6 changes with doping (mark 50%); AlN alloys' coupling, 36% on 7 values (mark 30%) and 65% on 2 changes with doping (mark 50%), which misses; AlN alloys' sound speed, 6% on 5 values (mark 7%) and 20% on 3 changes with doping (mark 50%); AlN alloys' static permittivity, 19% on 8 values (mark 20%); wurtzites' optical permittivity, 12% on 11 values (mark 10%) and 37% on 5 changes with doping (mark 50%), which misses.", "For AlN and its alloys alone, the sizes were off by these amounts: static permittivity −35 to +15% (9 values); constants e −13 to +24% (14 values); constants d −22 to +28% (9 values); coupling −4 to +94% (7 values); stiffness −16 to +14% (19 values); optical permittivity −6 to −3% (3 values).", "Most alloys' measured values are films' or resonators', and laboratories differ by up to about half, so that error may not all be the method's. Strained films, GaN's piezoelectric constants and hosts other than AlN, GaN and ZnO weren't checked against measurements.", "Against denser k-meshes, in three alloys, the semilocal permittivities, stiffnesses and e33 moved by 0.2% at most, and the shears' e by under 2%.", "In 8 polar cells VASP, along our DFT code's patterns of shifts, differed on average by 12.6% in the ions' part of ε33, 1.2% in e33 and 0.3% in C33.", "In 12 nitride alloys, the standard deviation between two or three quasi-random arrangements was 0 to 8% in e33, 1 to 12% in d33f and 0 to 5% in ε33."], "doubts": ["Some of these results are doubtful; see the notes after them."], "phases": {"wurtzite": {"static_permittivity_33": {"r²SCAN+rVV10": 28.16, "r²SCAN": 27.95, "PBEsol": 33.1, "LDA": 32.61, "HSE06": 24.36}, "static_permittivity_11": {"r²SCAN+rVV10": 25.22, "r²SCAN": 24.65, "PBEsol": 34.0, "LDA": 33.31, "HSE06": 19.9}, "optical_permittivity_33": {"r²SCAN+rVV10": 8.33, "r²SCAN": 8.26, "PBEsol": 9.99, "LDA": 9.76, "HSE06": 7.27}, "optical_permittivity_11": {"r²SCAN+rVV10": 9.31, "r²SCAN": 9.17, "PBEsol": 11.64, "LDA": 11.46, "HSE06": 7.71}, "e33_C_per_m2": {"r²SCAN+rVV10": 0.88, "r²SCAN": 0.69, "PBEsol": 1.18, "LDA": 1.3, "HSE06": 0.64}, "e31_C_per_m2": {"r²SCAN+rVV10": 0.15, "r²SCAN": 0.19, "PBEsol": 0.27, "LDA": 0.22, "HSE06": 0.05}, "e15_C_per_m2": {"r²SCAN+rVV10": -0.04, "r²SCAN": -0.04, "PBEsol": 0.07, "LDA": 0.06, "HSE06": -0.18}, "d33_pm_per_V": {"r²SCAN+rVV10": 3.6, "r²SCAN": 2.7, "PBEsol": 5.0, "LDA": 5.4, "HSE06": 2.7}, "d31_pm_per_V": {"r²SCAN+rVV10": -0.4, "r²SCAN": -0.1, "PBEsol": -0.4, "LDA": -0.7, "HSE06": -0.4}, "d15_pm_per_V": {"r²SCAN+rVV10": -0.6, "r²SCAN": -0.5, "PBEsol": 1.1, "LDA": 0.9, "HSE06": -2.4}, "d33f_pm_per_V": {"r²SCAN+rVV10": 3.37, "r²SCAN": 2.68, "PBEsol": 4.77, "LDA": 4.97, "HSE06": 2.41}, "e31f_C_per_m2": {"r²SCAN+rVV10": -0.12, "r²SCAN": -0.02, "PBEsol": -0.11, "LDA": -0.2, "HSE06": -0.13}, "thickness_coupling_kt2_percent": {"r²SCAN+rVV10": 1.2, "r²SCAN": 0.7, "PBEsol": 1.9, "LDA": 2.2, "HSE06": 0.7}, "C33_GPa": {"r²SCAN+rVV10": 263, "r²SCAN": 258, "PBEsol": 247, "LDA": 261, "HSE06": 265}, "C11_GPa": {"r²SCAN+rVV10": 245, "r²SCAN": 242, "PBEsol": 226, "LDA": 238, "HSE06": 246}, "C12_GPa": {"r²SCAN+rVV10": 97, "r²SCAN": 94, "PBEsol": 94, "LDA": 100, "HSE06": 97}, "C13_GPa": {"r²SCAN+rVV10": 81, "r²SCAN": 79, "PBEsol": 80, "LDA": 85, "HSE06": 78}, "C44_GPa": {"r²SCAN+rVV10": 74, "r²SCAN": 74, "PBEsol": 66, "LDA": 70, "HSE06": 73}, "sound_speed_along_c_km_per_s": {"r²SCAN+rVV10": 7.39, "r²SCAN": 7.33, "PBEsol": 7.2, "LDA": 7.32, "HSE06": 7.41}, "gap_eV": {"r²SCAN+rVV10": 0.56, "r²SCAN": 0.56, "PBEsol": 0.37, "LDA": 0.38, "HSE06": 1.01}, "lattice_constants_A": {"r²SCAN+rVV10": [3.272, 5.341], "r²SCAN": [3.279, 5.353], "PBEsol": [3.276, 5.338], "LDA": [3.25, 5.298], "HSE06": [3.27, 5.337]}, "what_explains_them_in_r²SCAN+rVV10": {"c_over_a": 1.632, "mean_u": 0.377, "least_and_most_buckling_of_a_column_A": [0.12, 1.0], "volume_per_cation_site_A3": 24.75, "density_g_per_cm3": 4.869, "by_element": {"Al": {"coordination": 4.0, "bond_A": 1.919, "bader_charge_e": 2.49, "born_charge_11_33_e": [2.8, 2.91], "shift_against_N_pm_per_MV_per_cm": 1.42, "shift_against_N_pm_per_percent_of_strain": 0.53}, "Sb": {"coordination": 3.1, "bond_A": 2.12, "bader_charge_e": 1.49, "born_charge_11_33_e": [3.28, 3.71], "shift_against_N_pm_per_MV_per_cm": 1.43, "shift_against_N_pm_per_percent_of_strain": 0.89}, "N": {"coordination": 3.5, "bond_A": 1.949, "bader_charge_e": -2.15, "born_charge_11_33_e": [-2.96, -3.18]}}, "largest_shear_stress_that_the_held_shape_leaves_GPa": 2.9, "effective_polar_frequency_11_33_per_cm": [350, 323], "ions'_part_of_the_permittivity_33": {"linear": 19.82, "between fields of ±1 MV/cm": 41.69}, "with_the_ions_clamped": {"e33_C_per_m2": -0.64, "C33_GPa": 366}, "ions'_part_of_e33_C_per_m2": {"linear": 1.52, "between strains of ±0.5%": 1.52}}}}, "changes": {"from": "AlN, stress-free", "the wurtzite phase's static permittivity along c": {"r²SCAN+rVV10": 19.01, "r²SCAN": 18.78, "PBEsol": 23.31, "LDA": 23.08, "HSE06": 15.21, "methods_agree_on_the_sign": "yes"}, "the wurtzite phase's e33, in C/m²": {"r²SCAN+rVV10": -0.63, "r²SCAN": -0.77, "PBEsol": -0.41, "LDA": -0.34, "HSE06": -0.89, "methods_agree_on_the_sign": "yes"}, "the wurtzite phase's d33 with its plane clamped, in pm/V": {"r²SCAN+rVV10": -0.55, "r²SCAN": -1.13, "PBEsol": 0.29, "LDA": 0.54, "HSE06": -1.61, "methods_agree_on_the_sign": "no"}, "the wurtzite phase's thickness coupling kt², in %": {"r²SCAN+rVV10": -5.6, "r²SCAN": -5.7, "PBEsol": -5.7, "LDA": -5.7, "HSE06": -6.4, "methods_agree_on_the_sign": "yes"}, "the wurtzite phase's C33, in GPa": {"r²SCAN+rVV10": -121, "r²SCAN": -126, "PBEsol": -107, "LDA": -110, "HSE06": -116, "methods_agree_on_the_sign": "yes"}}, "r²SCAN+rVV10_structure_of_the_wurtzite_phase": {"cell_A": [[9.815, 0.0, 0.0], [0.0, 11.333, 0.0], [0.0, 0.0, 10.682]], "fractional_positions": {"Al": "0.0084 0.0198 0.9912; 0.1419 0.2611 0.0050; 0.9973 0.1662 0.2519; 0.9905 0.0111 0.5052; 0.1553 0.2340 0.5228; 0.9875 0.1609 0.7600; 0.1468 0.4009 0.7268; 0.0295 0.6777 0.2684; 0.1594 0.9323 0.2598; 0.9884 0.4912 0.5153; 0.9831 0.6625 0.7480; 0.1475 0.9223 0.7406; 0.3242 0.1714 0.2798; 0.5029 0.3992 0.2549; 0.5114 0.2469 0.4752; 0.3128 0.4863 0.9856; 0.4941 0.7393 0.9897; 0.5145 0.9374 0.2517; 0.5388 0.7695 0.4919; 0.5031 0.9074 0.7185; 0.8194 0.2488 0.9960; 0.6749 0.1661 0.2690; 0.6852 0.0121 0.5071; 0.8394 0.2495 0.5063; 0.6803 0.1631 0.7392; 0.8289 0.4101 0.7404; 0.6552 0.4924 0.9843; 0.8477 0.9323 0.2670; 0.6687 0.5021 0.4985; 0.8512 0.7576 0.4753; 0.6783 0.6719 0.7317; 0.8363 0.9146 0.7311", "Sb": "0.1751 0.4259 0.2455; 0.9725 0.4881 0.0045; 0.1484 0.7493 0.0259; 0.1846 0.7442 0.5152; 0.3319 0.9557 0.0024; 0.4779 0.2715 0.0316; 0.3380 0.9830 0.4680; 0.3106 0.1395 0.7836; 0.5074 0.4072 0.7355; 0.3639 0.6907 0.2489; 0.3125 0.4955 0.4964; 0.3296 0.7010 0.7725; 0.6622 0.9959 0.9922; 0.8481 0.4233 0.2423; 0.8180 0.7531 0.9995; 0.7164 0.6580 0.2473", "N": "0.0046 0.0067 0.1827; 0.1615 0.2358 0.1902; 0.9987 0.1675 0.4381; 0.1409 0.3944 0.5155; 0.9899 0.0051 0.6814; 0.1478 0.2310 0.7023; 0.9852 0.1801 0.9443; 0.1436 0.4179 0.9210; 0.0991 0.5758 0.1392; 0.1789 0.7746 0.2260; 0.0147 0.6442 0.4423; 0.1362 0.9235 0.4388; 0.9857 0.5001 0.6928; 0.1308 0.7644 0.7834; 0.9312 0.6345 0.9091; 0.1726 0.0104 0.8848; 0.3331 0.0064 0.2701; 0.4995 0.2335 0.2771; 0.3230 0.1713 0.4643; 0.5066 0.4212 0.4383; 0.3226 0.9380 0.6487; 0.5386 0.2514 0.6634; 0.3081 0.2314 0.9416; 0.4893 0.4335 0.9184; 0.3585 0.4159 0.1373; 0.4849 0.8073 0.1493; 0.3655 0.7688 0.4201; 0.5424 0.9332 0.4315; 0.3257 0.4544 0.6847; 0.5450 0.7599 0.6596; 0.3253 0.6501 0.9761; 0.4305 0.8481 0.8697; 0.6836 0.0091 0.1981; 0.8295 0.2367 0.1876; 0.6863 0.1676 0.4480; 0.8252 0.4121 0.4582; 0.6679 0.0009 0.6870; 0.8419 0.2474 0.6857; 0.6897 0.1558 0.9163; 0.7927 0.3975 0.9113; 0.6492 0.4413 0.1550; 0.8758 0.7722 0.2806; 0.6828 0.6635 0.4444; 0.8378 0.9315 0.4499; 0.6713 0.5063 0.6782; 0.8425 0.7525 0.6724; 0.6452 0.6590 0.9182; 0.8614 0.9236 0.9151"}}, "notes_on_the_results": {"doubts": ["In r²SCAN+rVV10, r²SCAN, PBEsol and LDA the wurtzite phase's gap is under 0.6 eV, where a functional's error in the gap can weigh heavily on the responses.", "The wurtzite phase's ions don't respond linearly to fields of ±1 MV/cm in r²SCAN+rVV10, so its linear values may hold only for much smaller ones.", "The methods disagree widely on the wurtzite phase's d33 with its plane clamped, in pm/V: from 2.41 to 4.97."]}, "run_times": ["one phase's search with PET-MAD, and its r²SCAN+rVV10 relaxations in our DFT code, 2 runs (96 atoms): 504 to 1,099 s each on 8 vCPUs (AMD EPYC, Intel Xeon).", "r²SCAN+rVV10 relaxations and responses to fields and strains, for 1 phase, in our DFT code (96 atoms): 2,971 s on 16 vCPUs (Intel Xeon).", "the phases relaxed again in r²SCAN, in our DFT code, with steps from PET-MAD (96 atoms): 201 s on 8 vCPUs (Intel Xeon).", "r²SCAN relaxations and responses to fields and strains, for 1 phase, in our DFT code (96 atoms): 2,864 s on 16 vCPUs (AMD EPYC).", "the phases relaxed again in PBEsol, in our DFT code, with steps from PET-MAD (96 atoms): 73 s on 8 vCPUs (AMD EPYC).", "PBEsol relaxations and responses to fields and strains, for 1 phase, in our DFT code (96 atoms): 3,362 s on 16 vCPUs (AMD EPYC).", "the phases relaxed again in LDA, in our DFT code, with steps from PET-MAD (96 atoms): 127 s on 8 vCPUs (Intel Xeon).", "LDA relaxations and responses to fields and strains, for 1 phase, in our DFT code (96 atoms): 3,557 s on 16 vCPUs (Intel Xeon).", "HSE06 relaxations and responses to fields and strains, for 1 phase, in our DFT code (96 atoms): 10,506 s on 16 vCPUs (AMD EPYC)."]}